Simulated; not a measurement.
{"formula": "Y(SeO4)Cl", "space_group": "C2/m", "property": "effective masses", "method": {"name": "r²SCAN without spin–orbit coupling or phonons, as the bare bands' conductivity masses, averaged over each edge's carriers at 300 K", "program": "The DFT code and BoltzTraP2 26.3.1", "known_error": "In our tests against HSE06 with spin–orbit coupling, r²SCAN's mean masses were 8% off for the electrons of 12 semiconductors and 13% off for the holes of nine, which were mostly too light."}, "notes": ["A carrier's mass is the harmonic mean over directions.", "The distance to the next band is the least at one k-point, among the states within 0.1 eV of the edge.", "Values are capped at 50 mₑ. A heavier mass is only rough, and the interpolation's noise can make it far too light.", "Coordinates of k are in the reciprocal axes of the conventional cell.", "The remaining notes are on the crystal's structure and ground state.", "The gap in r²SCAN is typically 20 to 30% too narrow, by our tests."], "caution": "Some of these results are doubtful; see the notes after them.", "values": {"electron_mass_mₑ": 1.5, "electron_masses_by_direction_mₑ": {"along b": 0.67, "at 7° from c": 3.8, "at 7° from the normal to the bc plane": 5.0}, "electron_density_of_states_mass_mₑ": 3.3, "effective_density_of_conduction_states_at_300_K_per_cm3": 1.5e+20, "conduction_bottom_at": "near k = (0.29, 0, −0.49)", "distance_to_the_next_conduction_band_eV": 0.5, "hole_mass_mₑ": 1.5, "hole_masses_by_direction_mₑ": {"along c": 0.52, "normal to the bc plane": "over 50", "along b": "over 50"}, "hole_density_of_states_mass_mₑ": 8.4, "effective_density_of_valence_states_at_300_K_per_cm3": 6.1e+20, "valence_top_at": "Γ", "distance_to_the_next_valence_band_eV": 0.31}, "structure": {"cell": {"a": 9.9, "b": 7.064, "c": 6.609, "beta": 104.56}, "sites": [["Y", "4i", 0.2231, 0, 0.1273], ["Se", "4i", 0.3638, 0, 0.7307], ["Cl", "4i", 0.0204, 0, 0.7646], ["O", "4i", 0.2774, 0, 0.4884], ["O", "4i", 0.4694, 0, 0.241], ["O", "8j", 0.1873, 0.3223, 0.1397]], "relaxed_in": "r²SCAN", "starting_structure": "a calculated one from the Open Quantum Materials Database"}, "ground_state": {"method": "r²SCAN", "program": "dft", "energy_above_hull_meV_per_atom": 0, "magnetic_order": "none"}, "notes_on_the_results": {"notes": ["Holes, whose edge lies at Γ: 0.52 mₑ along c, 180 normal to the bc plane and 310 along b, with a harmonic mean of 1.54. Their density-of-states mass, with all bands and valleys, is 8.43 mₑ. At the edge's own wavevector, the next band lies 0.44 eV lower. Among the states within 0.1 eV of the edge, that vertical distance falls to about 0.31 eV.", "HSE06 puts the conduction bottom at Γ, so the electrons' masses may differ from these."]}, "run_times": {"this_property": ["r²SCAN single point with band energies, 5 runs (14 atoms, 48 k-points): from 8 s (bands at 290 k-points) to 22 s (bands at 320 k-points) on 16 vCPUs, summing to 70 s.", "r²SCAN single point with band energies (14 atoms, 48 k-points, bands at 1 k-point): 13 s on 4 vCPUs (Intel Xeon).", "BoltzTraP2, band interpolation and Boltzmann transport (14 atoms, 3 bands, 591 irreducible k-points): 6 s on 4 vCPUs (AMD EPYC).", "Together these used 20 vCPU-minutes."]}}